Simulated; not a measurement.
{"formula": "Na4PbF6", "space_group": "Cmcm", "property": "orbital make-up of the electronic states", "method": {"name": "r²SCAN, with Löwdin's projections of the states", "program": "our DFT code", "known_error": "In our tests on 61 crystals, our DFT code and VASP agreed within 0.05 eV on a centre and 1 point on a share nine times in ten, but another choice of orbitals often changes a share by 10 to 60% of itself, and typically moves a centre by 0.1 eV, or by 0.3 for an early metal's d and 0.7 for a metal's p."}, "notes": ["Our DFT code projects the states on free atoms' orbitals, made orthogonal by Löwdin's method, and our own script averages over energy, so counts and shares are approximate.", "A shell's centre is the mean energy of the middle 80% of its filled states, over all its element's atoms, and its marks are the means around their 10% and 90% points. Its count includes its share of the bonds, so a formally empty shell has one too.", "What a shell has below the lowest energy that is counted, as in the 2s bands of N, O and F, is left out, so its count can be short.", "Energies are from the valence-band top, and states are counted down to −12 eV, or −17 for Pb 6s. A shell may have gaps between its marks, so its centre is a mean and needn't be a level. Weight in a distant band can pull a mark far out, and the centre too.", "The shares of the highest filled and the lowest empty state are means over any states that are degenerate with them. Those within 0.3 eV can differ, since a flatter band nearby can outweigh that state.", "The rest of the states lies in shells that aren't named, such as most elements' outer s, or in no orbital, as between the atoms. At the lowest empty state it is so large that the named shells are a poor description. Most metals' empty p shells aren't projected on, so their neighbours' counts and shares take in part of that weight.", "These states are calculated without spin–orbit coupling, which would split Pb 6p.", "The remaining notes are on the crystal's structure and ground state.", "Without spin–orbit coupling, the gap in r²SCAN of a halide of Tl or Pb is typically about 10% too narrow.", "With spin–orbit coupling a gap in r²SCAN is usually too narrow, so it needn't be nearer the real one than the gap without."], "structure": {"cell": {"a": 3.368, "b": 10.765, "c": 16.347}, "sites": [["Na", "8f", 0, 0.0944, 0.1257], ["Na", "8f", 0, 0.3624, 0.04], ["Pb", "4c", 0, 0.8406, 0.25], ["F", "4a", 0, 0, 0], ["F", "4c", 0, 0.1785, 0.25], ["F", "8f", 0, 0.2691, 0.5874], ["F", "8f", 0, 0.4538, 0.1611]], "relaxed_in": "r²SCAN", "starting_structure": "a calculated one from the Alexandria database"}, "values": {"filled_shells": {"Pb 6s": {"electrons_per_atom": 1.9, "centre_eV": -4.38, "lower_mark_eV": -6.4, "upper_mark_eV": 0.0}, "Pb 6p": {"electrons_per_atom": 0.7, "centre_eV": -3.03, "lower_mark_eV": -4.2, "upper_mark_eV": -2.3}, "F 2p": {"electrons_per_atom": 5.8, "centre_eV": -1.94, "lower_mark_eV": -3.0, "upper_mark_eV": -1.3}}, "shares_within_0.3_eV_of_the_valence_band_top_percent": {"F 2p": 67, "Pb 6s": 31, "the rest": 2}, "shares_within_0.3_eV_of_the_conduction_band_bottom_percent": {"Pb 6p": 63, "F 2p": 9, "the rest": 29}, "shares_of_the_highest_filled_state_percent": {"F 2p": 64, "Pb 6s": 35, "the rest": 1}, "shares_of_the_lowest_empty_state_percent": {"Pb 6p": 52, "F 2p": 8, "the rest": 40}}, "ground_state": {"method": "r²SCAN", "program": "our DFT code", "energy_above_hull_meV_per_atom": 30, "magnetic_order": "none"}, "run_times": {"this_property": ["Our DFT code, r²SCAN single point with density of states (22 atoms, 192 k-points, 1,156-point k-mesh for the density of states): 61 s on 16 vCPUs (Intel Xeon)."]}}